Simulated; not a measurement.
{"formula": "AgAlSe2", "space_group": "P-4m2", "property": "Seebeck coefficient against doping and temperature", "of": {"carriers": "electrons"}, "method": {"name": "Boltzmann equation at a constant relaxation time, on HSE06's bands with spin–orbit coupling, as our own script fitted them to its levels and r²SCAN's", "program": "The DFT code and BoltzTraP2 26.3.1", "known_error": "In our only tests with gaps over 1 eV in r²SCAN, on three oxides and TiCoSb, whose gaps reach 2.2 eV, it fell short of all 14 measured coefficients, typically by a third."}, "notes": ["BoltzTraP2 interpolated the bands from 190 k-points that symmetry leaves distinct, and misses further points near the edges by about 1 meV.", "Each mass is that of one parabolic band with as many electrons and the same conductivity or Seebeck coefficient.", "The values without an axis are for grains of all orientations side by side.", "While one sign of carrier conducts, the coefficient depends on how the relaxation time changes with energy, and not on its length. The second set of values has scattering in proportion to the density of states, which in doped crystals missed measurements by more, nearly always falling short, and sometimes had the wrong sign.", "The highest power factor is sought among the dopings of 10¹⁷ to 10²¹ per cm³ that give the coefficient the carriers' own sign, and leave the Fermi level within 0.5 eV of the gap.", "Doping only moves the Fermi level in the static crystal's bands, which is crude at 10²¹ per cm³. Phonon drag and polarons are left out, and whether the crystal can be so doped or so heated isn't calculated.", "The remaining notes are on the crystal's structure and ground state.", "r²SCAN+rVV10 puts Cu's and Ag's filled d levels too high, so such a compound's gap is typically 0.6 to 1.1 eV too narrow, and can close."], "caution": "Some of these results are doubtful; see the notes after them.", "structure": {"cell": {"a": 3.921, "c": 6.309}, "sites": [["Ag", "1a", 0, 0, 0], ["Al", "1c", 0.5, 0.5, 0.5], ["Se", "2g", 0, 0.5, 0.2788]], "relaxed_in": "r²SCAN+rVV10", "starting_structure": "a calculated one from the Alexandria database"}, "values": {"net_doping_per_cm3": [1e+18, 1e+19, 1e+20, 1e+21], "seebeck_coefficient_microvolt_per_K": {"300 K": [-269, -103, -27, null], "600 K": [-358, -174, -54, null], "900 K": [-414, -223, -80, null]}, "seebeck_coefficient_with_scattering_by_density_of_states_microvolt_per_K": {"300 K": [-220, -68, -9, null], "600 K": [-305, -126, -21, null], "900 K": [-356, -168, -34, null]}, "seebeck_coefficient_by_axis_microvolt_per_K": {"a": {"300 K": [-268, -103, -27, null], "600 K": [-358, -173, -53, null], "900 K": [-413, -223, -79, null]}, "c": {"300 K": [-270, -104, -28, null], "600 K": [-360, -175, -55, null], "900 K": [-416, -225, -82, null]}}, "conductivity_over_relaxation_time_1e18_per_ohm_m_s": {"300 K": [0.16, 1.5, 12, null], "600 K": [0.15, 1.4, 12, null], "900 K": [0.14, 1.4, 11, null]}, "conductivity_over_relaxation_time_by_axis_1e18_per_ohm_m_s": {"a": {"300 K": [0.17, 1.6, 13, null], "600 K": [0.16, 1.6, 12, null], "900 K": [0.15, 1.5, 12, null]}, "c": {"300 K": [0.13, 1.3, 10, null], "600 K": [0.13, 1.2, 10, null], "900 K": [0.12, 1.2, 9.8, null]}}, "fermi_level_above_the_conduction_band_bottom_eV": {"300 K": [-0.01, 0.09, 0.39, null], "600 K": [-0.08, 0.06, 0.38, null], "900 K": [-0.18, 0.02, 0.36, null]}, "conductivity_mass_in_electron_masses": {"300 K": [0.18, 0.19, 0.24, null], "600 K": [0.19, 0.19, 0.24, null], "900 K": [0.2, 0.21, 0.25, null]}, "seebeck_mass_in_electron_masses": {"300 K": [0.17, 0.17, 0.19, null], "600 K": [0.17, 0.18, 0.2, null], "900 K": [0.18, 0.18, 0.2, null]}, "highest_power_factor_over_relaxation_time_1e10_W_per_m_K2_s": {"300 K": 1.7, "600 K": 4.6, "900 K": 8.1}, "doping_at_that_power_factor_per_cm3": {"300 K": 6e+18, "600 K": 2e+19, "900 K": 3e+19}, "seebeck_coefficient_at_that_power_factor_microvolt_per_K": {"300 K": -136, "600 K": -135, "900 K": -136}, "gap_of_these_bands_eV": 1.77}, "ground_state": {"method": "r²SCAN+rVV10", "program": "dft", "energy_above_hull_meV_per_atom": 36, "magnetic_order": "none"}, "notes_on_the_results": {"notes": ["The bands are r²SCAN's, corrected by a fit to HSE06's own levels at 63 k-points. Near the edges the fit misses a point that is left out of it by about 2 meV, on average.", "The bands have a gap of 1.77 eV, against a gap of 1.29 eV in r²SCAN with spin–orbit coupling.", "Within 0.3 eV of their bottom, the conduction bands have minima at Γ (one valley).", "A null Seebeck coefficient at one doping is where the Fermi level would lie over 0.5 eV beyond the gap, which wasn't calculated.", "The remaining notes are on the crystal's structure and ground state.", "The crystal lies 36 meV per atom above another structure of this formula, a measured one (COD 1509160) in space group I-42d."]}, "run_times": {"this_property": ["r²SCAN single point, 2 runs (4 atoms): 7 s (96 k-points) and 9 s (384 k-points) on 4 vCPUs (AMD EPYC).", "r²SCAN single point with band energies, 2 runs (4 atoms, 96 k-points): 7 s (bands at 3 k-points) and 10 s (bands at 65 k-points) on 4 vCPUs (AMD EPYC).", "r²SCAN+SOC single point with band energies, 5 runs (4 atoms, 96 k-points): from 11 s (bands at 8 k-points) to 21 s (bands at 50 k-points) on 4 vCPUs (AMD EPYC), summing to 75 s.", "r²SCAN+SOC single point with band energies (4 atoms, 96 k-points, bands at 122 k-points): 12 s on 16 vCPUs (AMD EPYC).", "Gaussian-process model of a hybrid's correction to the bands, 3 runs: 1 s each on 4 vCPUs (AMD EPYC), summing to 3 s.", "HSE06+SOC single point with band energies, 2 runs (4 atoms, 64 k-points, light settings): 34 s (bands at 28 k-points) and 53 s (bands at 20 k-points) on 16 vCPUs (AMD EPYC).", "BoltzTraP2, band interpolation and Boltzmann transport (4 atoms, 8 bands, 190 irreducible k-points): 13 s on 4 vCPUs (AMD EPYC).", "BoltzTraP2, band interpolation and search for valleys (4 atoms, 8 bands, 190 irreducible k-points): 13 s on 4 vCPUs (AMD EPYC).", "Together these used 36 vCPU-minutes."]}}